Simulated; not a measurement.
{"formula": "AgRhPuO6", "space_group": "C2/c", "property": "magnetic ground state among collinear orders", "method": {"name": "r²SCAN", "program": "dft", "known_error": "On compounds of Ce, Yb and the actinides in our tests, it told rightly whether a magnet has a net moment or is an antiferromagnet in 29 of 41, and gave moments to 30 of 43 that have no magnetic order."}, "notes": ["The moments are spins alone, and a site's is that within a sphere whose radius is about 0.4 of its atom's shortest bond.", "A label such as O2 counts that element's sites, in the structure's order.", "The values with spin–orbit coupling rest on a further run, with no atom moved and the spins started along c. All the others leave it out. A small change in an actinide's spin doesn't show that the coupling matters little.", "The polarisation is averaged over about 0.1 eV.", "A partly filled 5f shell has several states in r²SCAN, and a calculation can end in one that is up to 0.1 eV per atom above the lowest, with another gap and another ranking of the magnetic orders. An order of the 5f electrons can distort a crystal far more here than it really does: in our tests it strained a cubic one by 3.5%.", "The moments on plutonium are the spins alone, without the orbital moment, which opposes the spin and is usually as large or larger. The real moments on plutonium, and their order, may be quite different, or they may vanish.", "r²SCAN puts the filled 5f levels of plutonium too high and the empty ones too low, which can close a gap, and then makes its magnetic order and spin polarisation unreliable.", "Without a U, r²SCAN can turn an insulating oxide or halide with moments into a metal.", "r²SCAN can give a metal moments that are too large, or that the real one lacks, and can choose the wrong order."], "caution": "Some of these results are doubtful; see the notes after them.", "structure": {"cell": {"a": 5.153, "b": 9.19, "c": 9.789, "beta": 91.19}, "sites": [["Ag", "4a", 0, 0, 0], ["Rh", "4e", 0, 0.3596, 0.25], ["Pu", "4e", 0, 0.6882, 0.25], ["O", "8f", 0.1559, 0.4827, 0.862], ["O", "8f", 0.1852, 0.2012, 0.3579], ["O", "8f", 0.1861, 0.1557, 0.8656]], "relaxed_in": "r²SCAN", "starting_structure": "a calculated one from the Alexandria database"}, "values": {"magnetic_order": "ferromagnetic", "kind_of_order_is_decided_in_this_method": false, "net_moment_μB_per_formula_unit": 1.29, "magnetisation_T": 0.13, "site_moments_μB": {"Ag": 0.05, "Pu": 1.32, "O2": -0.07, "O3": -0.05, "O1": -0.05}, "spin_polarisation_at_fermi_level_percent": 24, "with_spin_orbit": {"sizes_of_spin_moments_μB": {"Pu": 1.15}, "net_spin_moment_μB_per_formula_unit": 1.14}, "without_it_on_the_same_k_points": {"sizes_of_spin_moments_μB": {"Pu": 1.32}, "net_spin_moment_μB_per_formula_unit": 1.28}, "list_of_orders_from_another_structure_or_filling": [{"order": "parallel spins", "energy_meV_per_magnetic_atom": 0}, {"order": "spins opposed in 2/3 of the Pu–Pu pairs at 5.23 Å and 2/3 at 5.73 Å", "energy_meV_per_magnetic_atom": 7.6}, {"order": "spins opposed in none of the Pu–Pu pairs at 5.23 Å and all at 5.73 Å", "energy_meV_per_magnetic_atom": 8.2}, {"order": "spins opposed in none of the Pu–Pu pairs at 5.23 Å and half at 5.73 Å", "energy_meV_per_magnetic_atom": 8.5}]}, "ground_state": {"method": "r²SCAN", "program": "dft", "energy_above_hull_meV_per_atom": 94}, "notes_on_the_results": {"notes": ["By their coarse meshes of k-points, the list's energies can be several meV off.", "The runs in the list of orders had another structure, spin state or filling of the orbitals than the ground state, so their energies don't measure the coupling of its spins.", "The crystal's relaxation began in space group P-31c with 18 atoms in the primitive cell, and didn't keep that symmetry.", "The magnetic order is undecided, since the lowest states are too close to rank with confidence. One of them has opposed spins and no net moment, and the values are for another.", "This is the lowest state found from 17 collinear starts. The list's distances and energies, per Pu, are from rougher runs with fewer k-points, on the structure to which parallel spins first relaxed. With the two compared states relaxed and with the full k-points, the best other state lies 1.5 meV per Pu higher. The list leaves out further states, from +12.0 up.", "Parallel spins gain 31 meV per Pu on leaving the crystal's symmetry, under which the electrons share a degenerate level's orbitals equally. That comes from filling some of those orbitals rather than others, together with the distortion, and mostly from the filling if the atoms hardly move.", "Spin–orbit coupling, which the search of orders leaves out, splits an f shell's levels by itself, so the real crystal may gain nothing by distorting."]}}